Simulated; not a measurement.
{"formula": "Na8PbO6", "space_group": "R-3", "property": "spin–orbit splittings at the band edges", "method": {"name": "r²SCAN with spin–orbit coupling", "program": "dft", "known_error": "In our tests on 11 semiconductors with no atom heavier than tellurium, r²SCAN's split-off energies were typically 5% under the measured ones (in Carrier and Wei, arXiv:cond-mat/0403409), while its gaps are usually too narrow, and its spin splittings have had only one test against measurement (Sakano et al., arXiv:1205.3005)."}, "notes": ["The bands, and so the gap, were made self-consistent with spin–orbit coupling, with no atom moved.", "The crystal has an inversion, which with time reversal keeps every level twofold, so no band's spins are split.", "Coordinates of k are in the reciprocal axes of the conventional cell.", "The remaining notes are on the crystal's structure and ground state.", "The gap in r²SCAN is typically 20 to 30% too narrow, by our tests."], "structure": {"cell": {"a": 6.335, "c": 17.081}, "sites": [["Na", "6c", 0, 0, 0.3404], ["Na", "18f", 0.0196, 0.3772, 0.8841], ["Pb", "3a", 0, 0, 0], ["O", "18f", 0.013, 0.3027, 0.075]], "relaxed_in": "r²SCAN", "starting_structure": "a calculated one, made by putting other elements into a structure from the Materials Project or the Crystallography Open Database and relaxing it with the learned potential PET-OMat"}, "values": {"r²SCAN_gap_without_the_coupling_eV": 1.85, "r²SCAN_gap_with_the_coupling_eV": 1.86, "valence_top_at": "near k = (0.37, 0.04, 0.08)", "conduction_bottom_at": "Γ", "valence_spin_splitting_meV": 0, "valence_spin_splitting_coefficient_α_eV_Å": 0, "conduction_spin_splitting_meV": 0, "conduction_spin_splitting_coefficient_α_eV_Å": 0}, "ground_state": {"method": "r²SCAN", "program": "dft", "energy_above_hull_meV_per_atom": 26, "magnetic_order": "none"}, "notes_on_the_results": {"notes": ["Without the coupling, neither edge is a threefold level that lies clear of the other bands, so no split-off energy is given."]}, "run_times": {"this_property": ["r²SCAN+SOC single point with band energies (15 atoms, 4×4×4 k-mesh, with a search for the band edges over many further k-points): 13 s on 16 vCPUs (Intel Xeon)."]}}